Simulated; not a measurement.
{"formula": "NaNpTaO6", "space_group": "P-31c", "property": "electric field gradients and quadrupole couplings", "method": {"name": "r²SCAN+U (U = 1 eV on Np)", "program": "dft", "known_error": "In our tests on 74 crystals, none a known magnet or with a U, 83 quadrupole couplings lay typically 10% from the measured ones, but small ones can be far off, and in four salts with nearly degenerate d orbitals Fe's Mössbauer splittings were mostly 1.6 to 3 times too large."}, "notes": ["The gradients are for atoms at rest. Vzz is the tensor's principal value of largest size. A coupling is the size of eQVzz/h, for the isotope's tabulated quadrupole moment Q (Stone, IAEA, INDC(NDS)-0833, 2021).", "Spin–orbit coupling is left out, which can move the gradients at and beside Np and Ta. In our tests it moved some heavy elements' by next to nothing, and Bi's in Bi₂Se₃ by over half.", "The gradients are those of the magnetic state, whose order, uneven filling of the orbitals or slight distortion can give a site a gradient or an asymmetry that the structure's symmetry forbids. Where it makes a site's atoms differ, the largest is given. An NQR line leaves out the hyperfine field of that order, which would split it.", "The remaining notes are on the crystal's structure and ground state.", "The ground state's moments on neptunium are the spins alone, without the orbital moments that spin–orbit coupling brings. The real moments on neptunium, and their order, may be quite different, or they may vanish.", "With spin–orbit coupling a gap in r²SCAN+U is usually too narrow, so it needn't be nearer the real one than the gap without.", "r²SCAN+U can choose the wrong magnetic order, or give one to a crystal that really has none."], "caution": "The crystal's structure or ground state is in some doubt; see the notes after the results.", "structure": {"cell": {"a": 5.492, "c": 9.864}, "sites": [["Na", "2b", 0, 0, 0], ["Np", "2c", "1/3", "2/3", 0.25], ["Ta", "2d", "2/3", "1/3", 0.25], ["O", "12i", 0.01, 0.3782, 0.6427]], "relaxed_in": "r²SCAN+U (U = 1 eV on Np)", "starting_structure": "a calculated one from the Alexandria database"}, "values": {"sites": {"Na": {"Vzz_1e21_V_per_m2": 0.093, "asymmetry": 0.0, "Vzz_axis": "along c", "isotope": "23Na", "quadrupole_coupling_size_MHz": 0.233, "highest_NQR_line_MHz": 0.116}, "Np": {"Vzz_1e21_V_per_m2": null}, "Ta": {"Vzz_1e21_V_per_m2": 12.2, "asymmetry": 0.0, "isotope": "181Ta", "quadrupole_coupling_size_MHz": 938, "highest_NQR_line_MHz": 201}, "O": {"Vzz_1e21_V_per_m2": 2.42, "asymmetry": 0.78, "isotope": "17O", "quadrupole_coupling_size_MHz": 1.5, "highest_NQR_line_MHz": 0.412}}}, "ground_state": {"method": "r²SCAN+U", "program": "dft", "energy_above_hull_meV_per_atom": 92, "magnetic_order": "ferromagnetic", "kind_of_order_is_decided_in_this_method": false}, "notes_on_the_results": {"notes": ["In 10²¹ V/m², Vzz comes out as +44.7 (asymmetry 0.00) at Np. That isn't given as a value, since the f shell may be partly filled, and this calculation can't be relied on for which of its orbitals are filled.", "The remaining notes are on the crystal's structure and ground state.", "The magnetic order is undecided, since the lowest states are too close to rank with confidence.", "The gap depends on the order: in r²SCAN+U and on the same k-points, another state, with opposed spins and no net moment, has a gap that is 0.12 eV wider.", "The electrons with a U may settle in several states, and this is the lowest that a search found in this cell."]}, "run_times": {"this_property": ["r²SCAN+U single point with electric field gradients (18 atoms, 192 k-points, spin-polarised): 19 s on 16 vCPUs (Intel Xeon)."]}}